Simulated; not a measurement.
{"formula": "K2Pa2O5F2", "space_group": "I4/mmm", "property": "refractive index and optical absorption", "method": {"name": "r²SCAN with spin–orbit coupling, by independent particles, with the shift that would give HSE06's gap without the coupling, and without excitons, local fields or phonons", "program": "dft", "known_error": "In our tests it missed 15 measured gaps of compounds of Tl, Pb or Bi by 0.4 eV on average, mostly too low, and eight refractive indices were 4% too high."}, "notes": ["Each transition is smeared by 0.1 eV, which limits how well an onset is placed.", "r²SCAN misplaces the f levels of Pa, so the transitions from or to them are unreliable.", "The remaining notes are on the crystal's structure and ground state.", "Few compounds of Pa have been made, so a missing competing phase is likelier than usual.", "Where empty 5f levels set the gap, that in r²SCAN can be far narrower than a hybrid functional's, and we haven't tested it against measurement.", "With spin–orbit coupling a gap in r²SCAN is usually too narrow, so it needn't be nearer the real one than the gap without."], "values": {"refractive_index_at_long_wavelengths": 1.73, "electronic_permittivity": 3.01, "refractive_index_at_589_nm": 1.76, "refractive_index_at_589_nm_by_polarisation": {"across c": 1.79, "along c": 1.71}, "birefringence_at_long_wavelengths": 0.076, "birefringence_at_589_nm": 0.083, "abbe_number": 37, "onset_of_direct_absorption_at_1_per_μm_eV": 4.85, "onset_above_band_gap_eV": 0.75, "onset_of_direct_absorption_at_10_per_μm_eV": 5.58, "direct_absorption_at_589_nm_per_μm": 0, "efficiency_of_an_ideal_solar_cell_0.5_μm_thick_by_direct_absorption_percent": 0.0}, "structure": {"cell": {"a": 4.253, "c": 22.807}, "sites": [["K", "4e", 0, 0, 0.3107], ["Pa", "4e", 0, 0, 0.0929], ["O", "2a", 0, 0, 0], ["O", "8g", 0, 0.5, 0.1073], ["F", "4e", 0, 0, 0.1961]], "relaxed_in": "r²SCAN", "starting_structure": "a calculated one from the Alexandria database"}, "ground_state": {"method": "r²SCAN", "program": "dft", "energy_above_hull_meV_per_atom": 54, "magnetic_order": "none"}, "notes_on_the_results": {"notes": ["Every transition is moved up by 1.61 eV, which without the coupling would make the least direct gap 4.93 eV, as in HSE06. The coupling narrows r²SCAN's least direct gap by 0.54 eV, to 2.78 eV, which the shift makes 4.38 eV. It narrows r²SCAN's band gap by 0.63 eV, and the same change turns the 4.73 eV in HSE06 into 4.10 eV.", "Direct absorption that is under 1 per μm, but can still matter in a thick piece, begins at the least direct gap of 4.38 eV.", "Some polarisation reaches 1 per μm at 4.66 eV, and at 5.09 eV all of them do, a spread of 0.44 eV. By axis, it is first reached at 5.09 eV across c and 4.66 eV along c.", "Up to 11 eV, the mean ε₂, smoothed by 0.1 eV, has peaks of 3.2 at 7.3 eV and 3.3 at 10.2 eV.", "Without the coupling, by the same functional and shift, absorption would reach 1 per μm at 5.24 eV, which is 0.51 eV above its band gap of 4.73 eV; the spread between polarisations would be 0.25 eV; the index at 589 nm would be 1.77; the Abbe number would be 36.0; a film's efficiency would be 0.0%."]}, "run_times": {"this_property": ["HSE06 single point with band energies (11 atoms, 25 k-points, bands at 4 k-points): 39 s on 16 vCPUs (Intel Xeon).", "r²SCAN+SOC single point with band energies (11 atoms, 49 k-points, with a search for the band edges over many further k-points): 19 s on 16 vCPUs (Intel Xeon).", "r²SCAN+SOC single point with independent-particle optics (11 atoms, 72 k-points, 9,000-point k-mesh for the optics, 130 empty bands): 33 min on 32 vCPUs (Intel Xeon).", "r²SCAN single point with independent-particle optics (11 atoms, 72 k-points, 9,000-point k-mesh for the optics, 109 bands): 2.2 min on 16 vCPUs (Intel Xeon).", "r²SCAN single point with independent-particle optics (11 atoms, 100 k-points, 50-point k-mesh for the optics, 109 bands, k·p interpolation between the k-points): 38 s on 4 vCPUs (Intel Xeon).", "Together these used 19 vCPU-hours."]}}